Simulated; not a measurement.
{"material": "amorphous Al₃O₃N", "defect": "holes trapped by the film itself, singly and as a closed-shell pair", "method": "These results are calculated by density functional theory, in the hybrid HSE06 unless a key names another functional. The film is modelled by 6 periodic cells, with no surface, which were chosen from 12 for a low energy and a wide gap. First the learned potential PET-MAD-S 1.6 quenched them from the melt at about 60 K/ps, with springs to keep hot anions from pairing. r²SCAN then aged each by keeping whichever of over 100 local disturbances lowered it, and r²SCAN+rVV10 relaxed it to zero stress. Plain r²SCAN then relaxed its atoms once more. Each site is one cell, with the deepest trap that was found in it at each charge. A pair can lie elsewhere than a single carrier, or switch several bonds, so U needn't be one trap's. Our plane-wave PAW DFT code relaxed each charge at fixed volume and spin, first in r²SCAN (500 eV) from distorted starts and from the neighbouring charges' structures, and then in HSE06 (450 eV) from the best of those, at the k-point (¼, ¼, ¼), with Γ too for the band edges. Spin–orbit coupling and zero-point motion are left out. Charged cells have Kumagai and Oba's correction, and vertical levels that of Gake et al., both in our own code, with the film's dielectric constants from perturbation theory in r²SCAN, at Γ in one to three of its cells.", "known_error": "In our tests, mostly on vacancies, H and main-group guests in oxides and nitrides, a site's thermodynamic level in HSE06 moved by 0.05 eV in VASP at the same structures (root mean square), by 0.2 in a cell four times as large, and by 0.2 with 60% more starts, which moved a mean of six sites by 0.1. Most hardly moved, and a few by 1 eV or more. Those starts moved HSE06's vertical levels by 0.4 eV, and formation energies in both HSE06 and r²SCAN by 0.2, apart from two sites in Si₃N₄. Where we compared them, HSE06's gaps of such cells lay from about 1.5 eV under measured ones (SiO₂ and AlN) to about 1 over (Nb₂O₅), so whether a level near an edge is in a real film's gap isn't settled.", "check_against_measurements": "We found no measured level of an identified defect in an amorphous nitride. In HSE06, eleven vertical levels in amorphous oxides were 0.9 eV from measured absorption, photoemission and detrapping energies (root mean square), which misses our bar of 0.6, though an absorption also has the attraction that these leave out. The error in a change was 1.2 eV, against 2.1 for predicting none. HSE06's thermodynamic levels in two silicate glasses failed against redox potentials in melts: under 80% of pairs were in order, and changes were worse than predicting none. A melt compensates each charge and these cells don't, and the errors follow the defect's charge, by about 1 eV for each unit.", "definitions": "A level is the Fermi level at which two relaxed charges are equal in energy, whatever barrier lies between them. A vertical level keeps the atoms of its first charge, and has no attraction between electron and hole. Each method's edges are its own highest filled and lowest empty levels of the same cell with nothing added. They can be tail states, and they and the film's own traps can lie on the miscoordinated atoms that a fast quench leaves. U is the level at which a charge gains an electron less that at which it loses one. A carrier counts as spread if under about half of it lies in a sphere of 15 atoms' volume. So small a cell can't hold a shallow, hydrogen-like state. A state with no unpaired electron is spin-restricted. Each method has its own state of each charge, which is the lowest that it found, except that one with a spread carrier has to be 0.7 eV lower to count. Charges that weren't tried can be lower, as the film itself can trap further carriers. A bond is any contact within 0.45 Å of the covalent radii's sum that no third atom bridges at over 80°. An atom's spin or share is that in its Voronoi cell.", "charges_tried": ["+2", "+1", "0"], "site": "4 of 6", "the_host_cells_atoms_by_number_of_bonds_in_r2scan": {"Al": {"4": 29, "5": 16, "6": 3}, "N": {"4": 16}, "O": {"2": 1, "3": 42, "4": 5}}, "structure_before_relaxing_made_from_the_r2scan_host": {"lattice_angstrom": [[10.867, 0.032, 0.323], [0.03, 10.801, -0.168], [0.323, -0.176, 10.201]], "positions_angstrom": {"Al1": [8.42, 8.91, 3.01], "Al2": [0.63, 2.0, 0.18], "Al3": [10.52, 3.15, 3.04], "Al4": [3.74, 2.81, 6.39], "Al5": [0.48, 2.15, 5.44], "Al6": [8.41, 2.18, 0.56], "Al7": [3.02, 9.29, 7.43], "Al8": [0.79, 8.42, 1.9], "Al9": [9.64, 0.37, 3.91], "Al10": [4.62, 0.62, 4.37], "Al11": [5.89, 6.24, 8.7], "Al12": [7.12, 0.66, 9.19], "Al13": [9.98, 8.2, 4.77], "Al14": [3.56, 6.54, 3.0], "Al15": [8.2, 8.59, 8.22], "Al16": [5.69, 3.24, 8.76], "Al17": [5.46, 9.63, 2.67], "Al18": [10.38, 7.27, 10.14], "Al19": [1.35, 10.23, -0.14], "Al20": [2.68, 3.59, 2.05], "Al21": [4.5, 5.79, 6.05], "Al22": [10.77, 0.24, 8.13], "Al23": [1.92, 7.55, 5.52], "Al24": [1.2, 6.35, 7.61], "Al25": [5.73, 9.75, 7.4], "Al26": [9.29, 10.25, 0.43], "Al27": [5.04, 4.09, 3.75], "Al28": [6.62, 2.37, 5.86], "Al29": [2.7, 4.02, 9.02], "Al30": [7.94, 3.29, 3.18], "Al31": [1.66, 10.26, 5.07], "Al32": [8.18, 10.51, 6.19], "Al33": [10.55, 4.17, 10.3], "Al34": [7.48, 7.21, 5.86], "Al35": [1.64, 0.78, 2.92], "Al36": [6.42, 7.04, 2.78], "Al37": [2.02, 4.36, 4.89], "Al38": [6.06, 8.9, 0.35], "Al39": [4.64, 8.32, 5.11], "Al40": [8.88, 5.59, 8.17], "Al41": [1.63, 6.01, 0.58], "Al42": [3.98, 1.18, 9.07], "Al43": [7.18, 4.75, 0.64], "Al44": [5.55, 2.03, 1.54], "Al45": [8.78, 2.62, 7.37], "Al46": [3.51, 8.38, 0.39], "Al47": [9.34, 6.14, 2.41], "Al48": [10.34, 5.14, 5.7], "N49": [0.23, 3.69, 4.44], "N50": [5.63, 1.62, 9.89], "N51": [10.05, 7.76, 2.96], "N52": [3.91, 2.9, 8.22], "N53": [7.1, 3.12, 1.54], "N54": [10.97, 0.22, 9.98], "N55": [10.61, 5.93, 0.98], "N56": [6.92, 8.76, 1.93], "N57": [2.43, 7.35, 1.59], "N58": [1.17, 5.76, 5.88], "N59": [7.54, 6.77, 7.94], "N60": [4.01, 4.24, 5.27], "N61": [8.91, 9.77, 4.66], "N62": [9.94, 2.92, 1.15], "N63": [0.44, 0.64, 4.34], "N64": [1.34, 2.36, 2.03], "O65": [7.81, 0.49, 0.48], "O66": [2.09, 2.67, 5.9], "O67": [2.11, 5.72, 8.95], "O68": [8.9, 4.61, 9.66], "O69": [4.2, 10.71, 7.72], "O70": [7.63, 6.11, 1.67], "O71": [6.78, 3.27, 7.34], "O72": [4.57, 9.62, 1.08], "O73": [3.02, 9.17, 5.45], "O74": [9.3, 10.03, 7.61], "O75": [10.4, 6.51, 8.54], "O76": [9.11, 2.01, 3.49], "O77": [2.49, 4.97, 3.18], "O78": [5.52, 0.72, 2.81], "O79": [7.65, 7.43, 4.01], "O80": [5.82, 6.76, 5.47], "O81": [5.45, 9.88, 4.54], "O82": [2.95, 9.04, 9.32], "O83": [6.18, 4.7, 9.68], "O84": [9.08, 8.48, 9.84], "O85": [1.08, 3.29, 9.18], "O86": [6.74, 9.51, 9.01], "O87": [9.31, 4.34, 6.97], "O88": [0.32, 8.61, 0.16], "O89": [7.3, 8.9, 6.58], "O90": [1.45, 10.5, 6.86], "O91": [1.86, 7.89, 7.26], "O92": [5.19, 5.62, 2.85], "O93": [9.16, 4.6, 3.26], "O94": [9.42, 10.27, 2.18], "O95": [5.35, 7.35, 9.99], "O96": [3.42, 6.83, 4.88], "O97": [2.98, 11.21, 3.88], "O98": [8.21, 1.59, 5.94], "O99": [1.47, 10.12, 1.73], "O100": [6.74, 0.4, 7.42], "O101": [2.67, 4.52, 0.56], "O102": [4.75, 7.98, 3.2], "O103": [4.67, 8.42, 7.0], "O104": [4.6, 5.6, 7.75], "O105": [4.98, 1.72, 5.66], "O106": [6.62, 3.4, 4.35], "O107": [4.33, 3.03, 2.46], "O108": [2.53, 0.9, 10.01], "O109": [0.8, 8.6, 4.63], "O110": [8.37, 2.02, 8.99], "O111": [9.38, 6.77, 5.74], "O112": [10.42, 1.8, 7.26]}}, "gap_in_hse06_ev": 4.61, "gap_in_r2scan_ev": 3.72, "levels": [{"charges": "+2/+1", "above_valence_edge_in_hse06_ev": 0.99, "below_conduction_edge_in_hse06_ev": 3.61, "above_valence_edge_in_r2scan_ev": 0.13}, {"charges": "+1/0", "above_valence_edge_in_hse06_ev": 0.65, "below_conduction_edge_in_hse06_ev": 3.95, "above_valence_edge_in_r2scan_ev": 0.06}, {"charges": "+2/0", "above_valence_edge_in_hse06_ev": 0.82, "below_conduction_edge_in_hse06_ev": 3.78, "above_valence_edge_in_r2scan_ev": 0.1}], "vertical_levels": [{"from_charge": "+1", "to_charge": "0", "above_valence_edge_in_hse06_ev": 2.5, "below_conduction_edge_in_hse06_ev": 2.1}], "u_by_charge_in_hse06_ev": {"+1": -0.34}, "states_in_hse06": [{"charge": "+2", "unpaired_electrons": 0, "carriers": "bound", "lowest_of_the_charges_tried_at_fermi_levels": "below 0.82 eV", "correction_included_in_hse06_ev": 0.6, "new_bonds_between_anions": ["N49–O93 at 1.53 Å"], "trapped_pairs": [{"what": "two holes, in a new bond", "mainly_on": [{"atom": "N49", "bonds": "O at 1.53, Al at 1.90, Al at 1.92 Å"}, {"atom": "O93", "bonds": "N at 1.53, Al at 1.83, Al at 1.85 Å"}]}], "unpaired_electrons_tried_in_either_method": [0], "starts": {"HSE06": 2, "r²SCAN": 11}, "largest_force_ev_per_angstrom": 0.009, "relaxed_positions_of_atoms_that_moved_over_0.15_angstrom": {"Al3": [10.57, 3.02, 2.84], "Al5": [0.71, 1.67, 5.81], "Al7": [3.2, 9.08, 7.53], "Al21": [4.63, 5.81, 6.13], "Al28": [6.53, 2.23, 5.96], "Al30": [7.87, 3.18, 3.26], "Al37": [2.3, 4.61, 4.98], "Al47": [9.46, 6.1, 2.52], "Al48": [10.25, 5.36, 5.64], "N49": [-0.55, 4.57, 3.58], "O66": [1.97, 2.91, 5.69], "O90": [1.28, 10.96, 6.57], "O93": [8.83, 4.7, 3.55], "O106": [6.54, 3.23, 4.39], "O111": [9.39, 6.95, 5.8], "O112": [10.34, 1.91, 7.35]}}, {"charge": "+1", "unpaired_electrons": 1, "carriers": "bound", "correction_included_in_hse06_ev": 0.2, "atoms_with_most_spin": [{"atom": "N49", "spin": 0.8, "bonds": "Al at 1.89, Al at 1.89, Al at 1.96 Å"}], "other_minima": [{"uncorrected_energy_over_this_in_hse06_ev": 0.13, "unpaired_electrons": 1}, {"uncorrected_energy_over_this_in_hse06_ev": 0.18, "unpaired_electrons": 1}, {"uncorrected_energy_over_this_in_hse06_ev": 0.27, "unpaired_electrons": 1}], "unpaired_electrons_tried_in_either_method": [1], "starts": {"HSE06": 6, "r²SCAN": 7}, "largest_force_ev_per_angstrom": 0.018, "relaxed_positions_of_atoms_that_moved_over_0.15_angstrom": {"Al37": [2.27, 4.55, 4.96], "N49": [-0.02, 3.65, 4.46], "O66": [2.06, 2.84, 5.72]}}, {"charge": "0", "unpaired_electrons": 0, "lowest_of_the_charges_tried_at_fermi_levels": "above 0.82 eV", "unpaired_electrons_tried_in_either_method": [0], "starts": {"HSE06": 2, "r²SCAN": 3}, "largest_force_ev_per_angstrom": 0.013}]}